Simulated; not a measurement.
{"formula": "C18H14BrN3O2", "space_group": "P-1", "property": "electric field gradients and quadrupole couplings", "method": {"name": "r²SCAN+rVV10", "program": "dft", "known_error": "In our tests on 74 crystals, 83 quadrupole couplings of various elements lay typically 10% from the measured ones, and within 25% four times in five, though small ones can be far off."}, "notes": ["The gradients are for atoms at rest. Vzz is the tensor's principal value of largest size. A coupling is the size of eQVzz/h, for the isotope's tabulated quadrupole moment Q (Stone, IAEA, INDC(NDS)-0833, 2021). A site's number counts its element's sites in the structure's order.", "Our tests had no ²H, and no ¹⁴N in a molecule. Where water or a CH₃, NH₃ or NH₄ group turns, a measured coupling is an average, and can be far smaller."], "caution": "Some of these results are doubtful; see the notes after them.", "values": {"sites": {"C1": {"Vzz_1e21_V_per_m2": 4.18, "asymmetry": 0.16}, "C2": {"Vzz_1e21_V_per_m2": 3.28, "asymmetry": 0.24}, "C3": {"Vzz_1e21_V_per_m2": 1.97, "asymmetry": 0.32}, "C4": {"Vzz_1e21_V_per_m2": -1.59, "asymmetry": 0.33}, "C5": {"Vzz_1e21_V_per_m2": 1.3, "asymmetry": 0.9}, "C6": {"Vzz_1e21_V_per_m2": 0.77, "asymmetry": 0.79}, "C7": {"Vzz_1e21_V_per_m2": 3.57, "asymmetry": 0.39}, "C8": {"Vzz_1e21_V_per_m2": -3.46, "asymmetry": 0.43}, "C9": {"Vzz_1e21_V_per_m2": 2.9, "asymmetry": 0.17}, "C10": {"Vzz_1e21_V_per_m2": 2.59, "asymmetry": 0.67}, "C11": {"Vzz_1e21_V_per_m2": 2.95, "asymmetry": 0.18}, "C12": {"Vzz_1e21_V_per_m2": -2.85, "asymmetry": 0.34}, "C13": {"Vzz_1e21_V_per_m2": 2.78, "asymmetry": 0.16}, "C14": {"Vzz_1e21_V_per_m2": 1.72, "asymmetry": 0.45}, "C15": {"Vzz_1e21_V_per_m2": 3.3, "asymmetry": 0.01}, "C16": {"Vzz_1e21_V_per_m2": 2.53, "asymmetry": 0.55}, "C17": {"Vzz_1e21_V_per_m2": 3.11, "asymmetry": 0.09}, "C18": {"Vzz_1e21_V_per_m2": 3.42, "asymmetry": 0.39}, "H1": {"Vzz_1e21_V_per_m2": 2.73, "asymmetry": 0.07, "isotope": "2H", "quadrupole_coupling_size_MHz": 0.189, "highest_NQR_line_MHz": 0.145}, "H2": {"Vzz_1e21_V_per_m2": 2.92, "asymmetry": 0.07, "isotope": "2H", "quadrupole_coupling_size_MHz": 0.202, "highest_NQR_line_MHz": 0.155}, "H3": {"Vzz_1e21_V_per_m2": 2.82, "asymmetry": 0.03, "isotope": "2H", "quadrupole_coupling_size_MHz": 0.195, "highest_NQR_line_MHz": 0.148}, "H4": {"Vzz_1e21_V_per_m2": 2.78, "asymmetry": 0.03, "isotope": "2H", "quadrupole_coupling_size_MHz": 0.192, "highest_NQR_line_MHz": 0.145}, "H5": {"Vzz_1e21_V_per_m2": 2.76, "asymmetry": 0.07, "isotope": "2H", "quadrupole_coupling_size_MHz": 0.19, "highest_NQR_line_MHz": 0.146}, "H6": {"Vzz_1e21_V_per_m2": 2.9, "asymmetry": 0.06, "isotope": "2H", "quadrupole_coupling_size_MHz": 0.2, "highest_NQR_line_MHz": 0.153}, "H7": {"Vzz_1e21_V_per_m2": 2.9, "asymmetry": 0.06, "isotope": "2H", "quadrupole_coupling_size_MHz": 0.2, "highest_NQR_line_MHz": 0.153}, "H8": {"Vzz_1e21_V_per_m2": 2.74, "asymmetry": 0.03, "isotope": "2H", "quadrupole_coupling_size_MHz": 0.189, "highest_NQR_line_MHz": 0.143}, "H9": {"Vzz_1e21_V_per_m2": 2.83, "asymmetry": 0.07, "isotope": "2H", "quadrupole_coupling_size_MHz": 0.196, "highest_NQR_line_MHz": 0.15}, "H10": {"Vzz_1e21_V_per_m2": 2.83, "asymmetry": 0.07, "isotope": "2H", "quadrupole_coupling_size_MHz": 0.196, "highest_NQR_line_MHz": 0.15}, "H11": {"Vzz_1e21_V_per_m2": 2.78, "asymmetry": 0.09, "isotope": "2H", "quadrupole_coupling_size_MHz": 0.192, "highest_NQR_line_MHz": 0.148}, "H12": {"Vzz_1e21_V_per_m2": 2.65, "asymmetry": 0.07, "isotope": "2H", "quadrupole_coupling_size_MHz": 0.183, "highest_NQR_line_MHz": 0.14}, "H13": {"Vzz_1e21_V_per_m2": 2.77, "asymmetry": 0.06, "isotope": "2H", "quadrupole_coupling_size_MHz": 0.192, "highest_NQR_line_MHz": 0.147}, "H14": {"Vzz_1e21_V_per_m2": 2.67, "asymmetry": 0.06, "isotope": "2H", "quadrupole_coupling_size_MHz": 0.184, "highest_NQR_line_MHz": 0.141}, "O1": {"Vzz_1e21_V_per_m2": -14.9, "asymmetry": 0.14, "isotope": "17O", "quadrupole_coupling_size_MHz": 9.25, "highest_NQR_line_MHz": 2.76}, "O2": {"Vzz_1e21_V_per_m2": -15.2, "asymmetry": 0.11, "isotope": "17O", "quadrupole_coupling_size_MHz": 9.39, "highest_NQR_line_MHz": 2.81}, "N1": {"Vzz_1e21_V_per_m2": 2.48, "asymmetry": 0.41, "isotope": "14N", "quadrupole_coupling_size_MHz": 1.23, "highest_NQR_line_MHz": 1.04}, "N2": {"Vzz_1e21_V_per_m2": 8.39, "asymmetry": 0.89, "isotope": "14N", "quadrupole_coupling_size_MHz": 4.15, "highest_NQR_line_MHz": 4.04}, "N3": {"Vzz_1e21_V_per_m2": -7.89, "asymmetry": 0.09, "isotope": "14N", "quadrupole_coupling_size_MHz": 3.9, "highest_NQR_line_MHz": 3.02}, "Br": {"Vzz_1e21_V_per_m2": 74.5, "asymmetry": 0.14, "Vzz_axis": "towards a neighbouring C", "isotope": "79Br", "quadrupole_coupling_size_MHz": 556, "highest_NQR_line_MHz": 279}}}, "structure": {"cell": {"a": 8.092, "b": 10.317, "c": 10.649, "alpha": 61.93, "beta": 79.14, "gamma": 71.66}, "sites": [["C", "2i", 0.0128, 0.0217, 0.2429], ["C", "2i", 0.0414, 0.5501, 0.6478], ["C", "2i", 0.0945, 0.3977, 0.745], ["C", "2i", 0.1143, 0.7443, 0.3928], ["C", "2i", 0.1314, 0.6006, 0.5161], ["C", "2i", 0.1298, 0.863, 0.7223], ["C", "2i", 0.1875, 0.9547, 0.5693], ["C", "2i", 0.2363, 0.2999, 0.71], ["C", "2i", 0.2306, 0.4688, 0.0169], ["C", "2i", 0.247, 0.7233, 0.2822], ["C", "2i", 0.25, 0.3124, 0.0785], ["C", "2i", 0.2725, 0.4972, 0.4827], ["C", "2i", 0.3047, 0.5296, 0.0772], ["C", "2i", 0.3286, 0.3457, 0.5785], ["C", "2i", 0.3418, 0.2174, 0.2014], ["C", "2i", 0.3968, 0.4345, 0.2011], ["C", "2i", 0.4133, 0.2788, 0.2632], ["C", "2i", 0.4733, 0.5016, 0.2681], ["H", "2i", 0.0077, 0.992, 0.8477], ["H", "2i", 0.0245, 0.3556, 0.847], ["H", "2i", 0.0691, 0.3728, 0.3267], ["H", "2i", 0.0841, 0.772, 0.727], ["H", "2i", 0.1428, 0.0369, 0.2312], ["H", "2i", 0.1591, 0.5422, 0.9206], ["H", "2i", 0.1955, 0.2647, 0.0294], ["H", "2i", 0.2415, 0.8129, 0.7891], ["H", "2i", 0.2936, 0.6508, 0.0287], ["H", "2i", 0.3574, 0.0957, 0.252], ["H", "2i", 0.438, 0.2665, 0.5544], ["H", "2i", 0.4267, 0.5855, 0.6583], ["H", "2i", 0.4823, 0.2047, 0.3605], ["H", "2i", 0.4686, 0.4089, 0.8133], ["O", "2i", 0.2734, 0.8148, 0.1603], ["O", "2i", 0.2938, 0.9026, 0.4954], ["N", "2i", 0.0087, 0.8768, 0.3753], ["N", "2i", 0.1033, 0.1066, 0.5216], ["N", "2i", 0.3399, 0.5723, 0.3458], ["Br", "2i", 0.3073, 0.0955, 0.8495]], "relaxed_in": "r²SCAN+rVV10", "starting_structure": "a measured one from the Crystallography Open Database"}, "ground_state": {"method": "r²SCAN+rVV10", "program": "dft", "energy_above_hull_meV_per_atom": 266, "magnetic_order": "none"}, "notes_on_the_results": {"notes": ["By Löwdin's projections, Br's p orbital along the axis of Vzz holds 1.18 electrons, and the two across it 1.93 each on average. These counts move charge from anions to cations, so they compare only between sites with like neighbours, and to about 0.03 electron. In our tests such counts followed large changes of a gradient, but not always those of about 10%.", "Where the asymmetry is near 1, Vzz's sign and axis say little.", "The remaining notes are on the crystal's structure and ground state.", "In our tests on crystals of molecules, so narrow a gap in r²SCAN+rVV10 was typically 25 to 40% narrower than HSE06's, which may itself be too narrow."]}, "run_times": {"this_property": ["r²SCAN+rVV10 single point with electric field gradients (76 atoms, 60 k-points): 44 s on 16 vCPUs (Intel Xeon).", "r²SCAN+rVV10 single point (76 atoms, 60 k-points): 89 s on 16 vCPUs (Intel Xeon).", "Together these used 35 vCPU-minutes."]}}